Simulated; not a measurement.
{"formula": "Ca3Co4Si4", "space_group": "I-43m", "property": "plasma frequency and Fermi velocity", "method": {"name": "r²SCAN", "program": "The DFT code and BoltzTraP2 26.3.1", "known_error": "In our tests on 28 metals, its plasma frequencies missed the measured ones by 13% in the median and were mostly too high, most of all in the magnets Fe and FeSn, at 1.7 and 2.6 times the measured."}, "notes": ["BoltzTraP2 interpolated the bands from 56 irreducible k-points. The sums over the Fermi surface are at 300 K, without spin–orbit coupling. The plasma frequency is Drude's, unscreened. All electrons are taken to have one mean free path λ, which isn't calculated. Correlations that make electrons heavier are left out.", "The remaining notes are on the crystal's structure and ground state.", "r²SCAN puts the magnetic metals Cr, Fe and Co too low in energy beside many of their compounds, so one that has been made can seem unstable, most of all where that element is among its competing phases."], "structure": {"cell": {"a": 7.085}, "sites": [["Ca", "6b", 0, 0.5, 0.5], ["Co", "8c", 0.1291, 0.1291, 0.1291], ["Si", "8c", 0.3123, 0.3123, 0.3123]], "relaxed_in": "r²SCAN", "starting_structure": "a calculated one, made by putting other elements into a structure from the Materials Project or the Crystallography Open Database and relaxing it with the learned potential PET-OMat"}, "values": {"plasma_frequency_eV": 2.25, "rms_fermi_velocity_1e5_m_per_s": 2.18, "resistivity_times_mean_free_path_1e-16_ohm_m2": 23.2}, "ground_state": {"method": "r²SCAN", "program": "dft", "energy_above_hull_meV_per_atom": 8, "magnetic_order": "none"}, "notes_on_the_results": {"notes": ["On their own k-mesh, these sums have 0.66 states per eV and atom at the Fermi level."]}, "run_times": {"this_property": ["r²SCAN single point with band energies, 2 runs (11 atoms, 7×7×7 k-mesh): 15 s (bands at 29 k-points) and 19 s (bands at 56 k-points) on 4 vCPUs (AMD EPYC).", "r²SCAN single point with band energies (11 atoms, 7×7×7 k-mesh, bands at 320 k-points): 44 s on 16 vCPUs (Intel Xeon).", "BoltzTraP2, band interpolation and Boltzmann transport, 2 runs (11 atoms, 4 bands): 3 s (29 irreducible k-points) and 3 s (56 irreducible k-points) on 4 vCPUs (AMD EPYC).", "Together these used 14 vCPU-minutes."]}}